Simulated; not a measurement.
{"formula": "BaCe2FeS5", "space_group": "I4/mcm", "property": "magnetic ground state among collinear orders", "method": {"name": "r²SCAN", "program": "dft", "known_error": "On compounds of Ce, Yb and the actinides in our tests, it told rightly whether a magnet has a net moment or is an antiferromagnet in 29 of 41, and gave moments to 30 of 43 that have no magnetic order."}, "notes": ["The moments are spins alone, and a site's is that within a sphere whose radius is about 0.4 of its atom's shortest bond.", "A label such as S2 counts that element's sites, in the structure's order.", "r²SCAN leaves the 4f electron of trivalent Ce at the Fermi level, which can make an insulator a metal. A partly filled 4f shell has several states in r²SCAN, and a calculation can end in one that is up to 0.1 eV per atom above the lowest.", "Beside the open 4f shell of trivalent Ce, Eu or Yb, the gap in r²SCAN usually opens at the 4f levels, and was 4 to 8 times too narrow in our tests on five oxides.", "The moment on Ce is the spin alone, without the orbital moment, which opposes the spin and is usually larger."], "caution": "Some of these results are doubtful; see the notes after them.", "values": {"magnetic_order": "ferromagnetic", "kind_of_order_is_decided_in_this_method": false, "net_moment_μB_per_formula_unit": 6.0, "magnetisation_T": 0.33, "site_moments_μB": {"Ce": 1.0, "Fe": 3.2, "S2": 0.06}, "list_of_orders_from_another_structure_or_filling": [{"order": "spins opposed in none of the Fe–Fe pairs at 5.57 Å, all at 6.85 Å and none of the Ce–Ce pairs at 3.58 Å", "energy_meV_per_magnetic_atom": -69}, {"order": "spins opposed in all of the Fe–Fe pairs at 5.57 Å, all at 6.85 Å and none of the Ce–Ce pairs at 3.58 Å", "energy_meV_per_magnetic_atom": -61}, {"order": "spins opposed in all of the Fe–Fe pairs at 5.57 Å, all at 6.85 Å and all of the Ce–Ce pairs at 3.58 Å", "energy_meV_per_magnetic_atom": -59}, {"order": "Ce opposed to Fe", "energy_meV_per_magnetic_atom": -19.9}, {"order": "parallel spins", "energy_meV_per_magnetic_atom": 0}]}, "structure": {"cell": {"a": 7.925, "c": 13.558}, "sites": [["Ba", "4a", 0, 0, 0.25], ["Ce", "8h", 0.1622, 0.6622, 0], ["Fe", "4b", 0, 0.5, 0.25], ["S", "4c", 0, 0, 0], ["S", "16l", 0.149, 0.649, 0.3638]], "relaxed_in": "r²SCAN", "starting_structure": "a calculated one from the Materials Project"}, "ground_state": {"method": "r²SCAN", "program": "dft", "energy_above_hull_meV_per_atom": 6}, "notes_on_the_results": {"notes": ["By their coarse meshes of k-points, the list's energies can be several meV off.", "The magnetic order is undecided, since an order that lay near or below parallel spins in rougher runs has no final run on this structure. The values are for the lowest that has one.", "This is the lowest state found from 15 collinear starts. The list's distances and energies, per Ce or Fe atom, are from rougher runs with fewer k-points, on the structure to which parallel spins first relaxed. With the two compared states relaxed and with the full k-points, the best other state (spins opposed in all of the Fe–Fe pairs at 5.57 Å, all at 6.85 Å and half of Ce–Ce at 3.58 Å) lies 13.5 meV per Ce or Fe atom higher. The list leaves out further states, from −58 up. In the list, the states at −19.9 and 0 are metals.", "Parallel spins gain 79 meV per Ce or Fe atom by a distortion that changes the crystal's symmetry, to which an opposed order led. Much of that gain may come from another filling of the f orbitals, and not from the atoms' moves.", "A distortion to a lower symmetry shifts atoms by up to 0.05 Å, which is averaged out in the structure that is given. Before that averaging, half of Ce has 8 S at 2.79 to 3.14 Å, 1/4 has 8 S at 2.80 to 3.11 Å and 1/4 has 8 S at 2.79 to 3.12 Å; Fe has 4 S (1 at 2.24, 1 at 2.25 and 2 at 2.31 Å).", "Another order, which lay 36 meV per Ce or Fe atom below parallel spins in the rougher runs, has no final run on this state's structure. So their lead may be smaller.", "The list is from before parallel spins gained 79 meV per Ce or Fe atom, so its differences hold much of that gain, and aren't couplings of the spins."]}}